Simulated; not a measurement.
{"formula": "CsSrCuF6", "space_group": "Imma", "property": "relaxed structure and formation energy", "method": {"name": "r²SCAN", "program": "dft", "known_error": "On oxides and halides in our tests, it missed measured formation enthalpies by 0.07 eV per atom and volumes by 1% on average. Its competing phases and elements may have used any of our builds. Put on one zero, their energies agreed within 0.13 meV per atom in nine of ten, but about one magnetic run in fifty ended in another state."}, "notes": ["A learned potential took the relaxation's first steps, and DFT finished it. No distortion of lower symmetry was looked for, except any that an order of spins or orbitals brings, so the crystal may be unstable against one.", "The hull is built from a list of measured and predicted phases of these elements, in the same method. Most of those were relaxed by a learned potential and then loosely by DFT, which in a few left the potential's cell as it was.", "In our tests the cohesive energies of 22 transition metals missed by 0.4 eV per atom on average, and a compound carries its elements' errors in proportion.", "A label such as F1 counts that element's sites, in the structure's order.", "The formation energy is relative to bcc Cs, fcc Sr (ferromagnetic in r²SCAN, unlike the real metal; the moments lower that metal by about 8 meV per Sr atom), fcc Cu and F₂ molecules.", "Our list of phases has no other structure of this formula, so none was compared.", "r²SCAN can choose the wrong magnetic order, or give one to a crystal that really has none."], "caution": "Some of these results are doubtful; see the notes after them.", "values": {"formation_energy_eV_per_atom": -2.872, "energy_above_hull_meV_per_atom": 9, "cohesive_energy_eV_per_atom": 4.17, "band_gap_eV": 1.44, "gap_is_direct": true, "least_direct_gap_eV": 1.44, "density_g_per_cm3": 4.29, "volume_Å3_per_atom": 17.13, "magnetic_order": "antiferromagnetic", "kind_of_order_is_decided_in_this_method": true, "net_moment_μB_per_formula_unit": 0.0, "dimensions_of_bonding": 3, "is_polar": false, "nearest_neighbours_Å": {"Cu–F": 1.88, "Sr–F": 2.35, "Cs–F": 2.92}, "neighbours": {"Cs": "11 F (9 at 2.92 to 3.21 and 2 at 3.71 Å) [1 more F at 4.06 Å]", "Sr": "8 F (2 at 2.35, 4 at 2.50 and 2 at 2.90 Å)", "Cu": "6 F (4 at 1.88 and 2 at 1.92 Å) [CuF₆ octahedron, angles 86 to 94°]", "F1": "2 Cu at 1.92 Å (151° apart) and 2 Sr at 2.90 Å", "F2": "2 Sr at 2.35 Å (120° apart) and 3 Cs (1 at 2.92 and 2 at 3.71 Å)", "F3": "1 Cu at 1.88 Å, 1 Sr at 2.50 Å and 2 Cs at 3.11 and 3.21 Å"}, "shortest_distances_of_other_pairs_Å": {"Cu–Cu": 3.71, "Sr–Cu": 3.76}, "lowest_mixture_of_other_formulas": [{"formula": "CsCuF4", "space_group": "P4/mmm", "share_of_atoms": 0.667, "formation_energy_eV_per_atom": -2.202, "structure_is_from": "our own calculations"}, {"formula": "SrF2", "space_group": "Fm-3m", "share_of_atoms": 0.333, "formation_energy_eV_per_atom": -4.24, "structure_is_from": "the Materials Project"}], "energy_above_that_mixture_meV_per_atom": 9}, "structure": {"cell": {"a": 7.418, "b": 8.128, "c": 10.229}, "sites": [["Cs", "4e", 0, 0.25, 0.5996], ["Sr", "4a", 0, 0, 0], ["Cu", "4c", 0.25, 0.25, 0.25], ["F", "4e", 0, 0.25, 0.2026], ["F", "4e", 0, 0.25, 0.8855], ["F", "16j", 0.2232, 0.0864, 0.378]], "relaxed_in": "r²SCAN", "before_relaxation": {"source": "a calculated one from the Alexandria database", "space_group": "Imma", "cell": {"a": 7.84, "b": 8.093, "c": 10.187}, "sites": [["Cs", "4e", 0, 0.25, 0.5968], ["Sr", "4a", 0, 0, 0], ["Cu", "4c", 0.25, 0.25, 0.25], ["F", "4e", 0, 0.25, 0.1979], ["F", "4e", 0, 0.25, 0.8805], ["F", "16j", 0.2266, 0.0846, 0.3797]]}}, "notes_on_the_results": {"notes": ["Through its 8 F, Sr shares edges with 2 Sr and 4 Cu. Through its 6 F, Cu shares edges with 4 Sr, and corners with 2 Cu (Cu–F–Cu 151°). That count leaves out Cs.", "The band gap is direct, at the zone-boundary point k = (0.5, 0, 0.5). Here k is in the reciprocal axes of the conventional cell.", "Without a U, the gap in r²SCAN of a compound with moments on an open d shell can be several times too narrow."]}, "run_times": {"relaxation_and_ground_state": ["The learned potential PET-MAD, first guess at the structure, which DFT may not use (18 atoms): 12 s on 4 vCPUs (Intel Xeon).", "r²SCAN single point, 7 runs (18 atoms): from 12 s (45 k-points, light settings) to 26 s (4×4×4 k-mesh, spin-polarised, light settings) on 4 vCPUs (Intel Xeon), summing to 2.4 min.", "r²SCAN single point, 8 runs (spin-polarised): from 14 s (18 atoms, 5×5×5 k-mesh) to 46 s (36 atoms, 32 k-points, light settings) on 16 vCPUs (Intel Xeon), summing to 3.0 min.", "r²SCAN relaxation, 3 runs (18 atoms, spin-polarised): from 9 s (72 k-points, 2 steps) to 29 s (5×5×5 k-mesh, 8 steps) on 16 vCPUs (Intel Xeon), summing to 52 s.", "r²SCAN single point with band energies, 3 runs (18 atoms, 5×5×5 k-mesh, spin-polarised): from 15 s (bands at 81 k-points) to 56 s (bands at 62 k-points) on 16 vCPUs, summing to 96 s.", "Together these used 98 vCPU-minutes."]}}